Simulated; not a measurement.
{"material": "amorphous Ge₇Se₅₃Te₄₀", "family": "infrared chalcogenide glasses", "design": {"base": "Se", "second": "Te", "second_percent": 40, "third": "Ge", "third_percent": 7, "fourth": null, "fourth_percent": 0}, "nominal_atomic_percent": {"Ge": 7.0, "Se": 53.0, "Te": 40.0}, "method": "One cell of this glass, which learned potentials quenched from the melt and DFT then relaxed. One cell's values scatter about the glass's. The melts were cooled under a load, which was chosen to bring six trial glasses near their measured densities. So fast a quench leaves more disorder than a real glass has, and the composition may really crystallise or unmix. VASP then calculated the cells in r²SCAN+rVV10 at one k-point, without spin. A cell counts as relaxed if no force is over 0.15 eV/Å. A learned potential proposes how the ions follow a strain or a field, and directions in which it slides are pinned. That can leave one cell's modulus a fifth too high. The moduli are Voigt's averages, an upper bound. Neighbours are counted within 0.4 Å of the sum of their covalent radii but not across four-membered rings, and their means are over the atoms. The mean bond length averages each kind of bond's median. The formation energy is from the elements' crystals and molecules, whose runs had their own cutoff and k-meshes, with no correction. The electrons' responses are plain r²SCAN's. The spectrum is of independent electrons on a finer mesh, with the empty bands raised by HSE06's shift. Tauc's line is fitted where α is 100,000 to 400,000 per cm. The index is at 1550 nm, from that spectrum alone. The index leaves out the defects' absorption, below the Tauc gap or under 0.25 eV in r²SCAN. A nearly gapless cell's index can be a fifth from the others'.", "check_against_measurements": {"summary": "Against measurements on chalcogenide films and glasses, this method's mean error, and its root-mean-square error in a change, were: density 3% low and 4% (32 cases, and 1 with no value); Young's modulus 14% low and 20% (32 cases); index 7% high and 11% (18 cases); dielectric constant κ 4% high and 24% (8 cases, and 2 with no value); Tauc gap 22% low and 29% (27 cases). Over amorphous materials of all sorts, they were 1% high and 2% for 50 bond lengths, and 1% high and 13% for 53 coordination numbers. Between like materials the Tauc gap did no better than predicting no change. There were too few cases to judge dielectric constant κ. No formation energy or thermal conductivity was compared.", "properties": {"density": {"bar": "met", "least_change_taken_as_resolved": "10%"}, "Young's modulus": {"bar": "missed, with an error in a change of 20%, against a bar of 13% and 44% for predicting no change", "least_change_taken_as_resolved": "22%"}, "refractive index": {"bar": "missed, with an error in a change of 11%, against a bar of 3.5% and 22% for predicting no change", "least_change_taken_as_resolved": "13%"}, "mean bond length": {"bar": "missed, with an error in a change of 2.7% among films, against a bar of 2% and 22% for predicting no change", "least_change_taken_as_resolved": "4%"}, "mean coordination number": {"bar": "missed, with an error in a change of 13% (15% among films), against a bar of 10% and 69% for predicting no change", "least_change_taken_as_resolved": "17%"}}, "failed": {"Tauc gap, between like materials": "an error in a change of 29%, against a bar of 9% and 24% for predicting no change"}}, "atoms_in_the_cell": {"Ge": 7, "Se": 53, "Te": 40}, "density_g_per_cm3": 4.967, "youngs_modulus_gpa": 15.563, "mean_coordination": 2.26, "mean_bond_length_angstrom": 2.55, "formation_energy_ev_per_atom": 0.048, "bulk_modulus_gpa": 13.528, "shear_modulus_gpa": 5.948, "failures": [], "structure_from_the_learned_potential": {"cubic_cell_side_angstrom": 14.873, "positions_angstrom": {"Ge": [[12.323, 2.762, 10.69], [12.158, 1.565, 13.502], [7.876, 12.324, 12.672], [7.796, 9.84, 0.448], [4.758, 11.37, 14.251], [2.784, 13.973, 0.592], [5.496, 4.015, 14.069]], "Se": [[2.684, 0.927, 2.072], [12.448, 13.219, 0.14], [9.233, 12.867, 8.617], [10.429, 6.035, 3.488], [12.461, 8.401, 9.795], [8.688, 7.409, 7.749], [6.321, 3.311, 7.204], [5.471, 9.54, 0.66], [10.794, 3.223, 12.469], [5.82, 2.228, 12.529], [4.809, 12.872, 6.052], [3.756, 13.965, 7.803], [14.845, 0.256, 3.719], [5.175, 6.154, 6.084], [2.409, 10.891, 14.362], [7.517, 11.564, 4.511], [7.27, 3.714, 0.677], [8.272, 12.169, 0.159], [3.843, 6.625, 9.113], [1.217, 14.484, 13.732], [0.162, 10.637, 10.686], [2.576, 3.039, 5.896], [13.425, 4.722, 9.9], [14.767, 6.79, 7.284], [4.981, 6.552, 2.284], [10.791, 14.569, 14.134], [5.077, 13.597, 0.131], [7.103, 9.269, 4.139], [8.003, 14.515, 11.897], [2.89, 5.8, 12.72], [3.609, 14.605, 3.866], [1.327, 9.814, 8.201], [11.509, 1.564, 8.821], [13.678, 1.118, 11.738], [3.635, 10.62, 9.094], [5.799, 11.217, 12.099], [9.183, 6.408, 14.626], [14.744, 8.351, 13.827], [8.552, 8.706, 2.404], [2.173, 11.915, 1.702], [14.494, 4.659, 12.898], [13.119, 11.852, 13.074], [9.506, 10.882, 11.647], [0.363, 0.347, 7.312], [11.235, 0.259, 3.177], [0.22, 2.327, 8.571], [13.305, 1.948, 0.675], [3.318, 3.549, 0.009], [9.046, 3.118, 4.16], [9.27, 9.665, 8.032], [5.256, 6.197, 13.084], [9.083, 8.587, 13.702], [10.709, 12.056, 2.598]], "Te": [[11.342, 6.103, 9.079], [14.209, 10.496, 2.041], [7.255, 11.269, 8.674], [10.865, 2.611, 2.312], [13.739, 11.384, 4.898], [3.14, 4.768, 2.357], [6.569, 5.567, 3.988], [1.345, 6.962, 0.723], [11.446, 6.161, 0.991], [12.961, 6.716, 13.071], [12.76, 12.192, 7.672], [5.612, 14.285, 9.571], [12.963, 5.478, 6.15], [7.779, 6.638, 10.05], [5.626, 8.342, 9.884], [7.613, 1.031, 4.032], [2.717, 2.672, 11.717], [2.218, 9.394, 5.634], [9.979, 3.336, 7.848], [10.029, 11.701, 5.036], [14.5, 7.466, 2.97], [14.669, 4.241, 0.55], [8.68, 14.408, 6.414], [11.556, 9.703, 1.995], [2.501, 11.33, 11.319], [2.735, 5.557, 5.468], [5.056, 1.959, 5.292], [0.071, 13.219, 9.022], [2.12, 7.352, 10.828], [2.706, 14.715, 11.661], [1.265, 13.084, 4.656], [14.558, 4.707, 3.923], [11.489, 12.433, 11.274], [4.729, 10.238, 6.289], [13.479, 9.23, 7.547], [7.584, 1.391, 8.413], [11.748, 7.817, 4.721], [12.819, 0.536, 5.223], [7.759, 1.43, 14.087], [2.686, 2.984, 8.889]]}}, "structure_relaxed_by_dft": {"cubic_cell_side_angstrom": 14.851, "positions_angstrom": {"Ge": [[12.314, 2.446, 10.75], [12.195, 1.442, 13.659], [7.735, 12.386, 12.57], [7.797, 9.727, 0.161], [4.666, 11.327, 14.092], [2.861, 13.892, 0.837], [5.765, 3.997, 14.096]], "Se": [[3.014, 0.814, 2.402], [12.491, 13.05, 0.163], [9.103, 13.067, 8.622], [10.364, 6.411, 3.495], [12.432, 7.992, 9.775], [8.791, 7.371, 7.694], [6.209, 3.469, 7.362], [5.505, 9.22, 14.69], [10.907, 3.14, 12.553], [6.565, 2.604, 12.356], [5.046, 12.723, 6.442], [3.985, 14.26, 7.9], [0.159, 0.441, 3.836], [5.045, 6.558, 6.037], [2.348, 10.847, 14.268], [7.004, 12.004, 3.794], [7.431, 3.672, 0.847], [8.191, 12.086, 0.053], [3.667, 6.761, 9.144], [1.477, 14.587, 13.915], [14.768, 9.963, 10.89], [2.476, 3.414, 5.93], [13.474, 4.315, 9.781], [14.825, 6.494, 7.293], [5.42, 6.504, 2.208], [10.774, 14.506, 14.334], [5.136, 13.282, 0.501], [6.325, 9.786, 3.56], [8.161, 14.57, 11.877], [3.025, 5.673, 12.798], [3.694, 14.264, 4.189], [1.019, 9.805, 8.424], [11.286, 1.141, 9.048], [13.659, 0.837, 11.869], [3.107, 11.017, 9.554], [5.528, 11.685, 11.876], [9.238, 6.388, 14.609], [14.744, 8.073, 13.594], [8.133, 8.846, 2.367], [2.027, 11.787, 1.791], [14.597, 4.403, 12.817], [12.87, 11.592, 13.024], [9.212, 10.873, 11.438], [0.57, 14.666, 7.452], [11.203, 0.371, 3.468], [0.074, 1.965, 8.42], [13.409, 1.832, 0.82], [3.659, 3.265, 14.847], [9.218, 3.546, 4.263], [9.82, 9.397, 8.251], [5.377, 6.137, 13.092], [9.331, 8.537, 13.58], [10.603, 12.143, 2.718]], "Te": [[11.388, 5.589, 8.928], [14.136, 10.665, 1.698], [7.818, 11.054, 7.829], [11.084, 2.717, 2.504], [13.565, 11.221, 4.769], [3.497, 4.803, 2.295], [6.747, 5.777, 4.236], [1.444, 6.904, 0.528], [11.394, 6.051, 1.111], [12.934, 6.338, 13.028], [12.354, 11.721, 7.338], [5.708, 14.518, 9.764], [12.982, 5.401, 5.958], [7.668, 6.647, 9.91], [5.553, 8.352, 9.877], [7.628, 1.544, 4.158], [2.765, 2.579, 11.744], [1.848, 9.978, 5.748], [10.45, 2.931, 7.429], [9.282, 11.719, 4.944], [14.716, 7.675, 2.788], [0.091, 4.049, 0.488], [8.459, 14.661, 6.386], [11.365, 9.85, 1.884], [1.471, 11.97, 11.204], [2.745, 5.819, 5.18], [4.997, 2.479, 5.331], [14.277, 13.017, 9.005], [2.136, 7.404, 11.088], [3.365, 14.739, 12.087], [1.341, 12.986, 4.536], [14.399, 4.927, 3.569], [11.281, 12.389, 11.283], [4.462, 10.188, 6.659], [13.455, 8.761, 7.544], [7.584, 1.577, 8.526], [11.779, 8.445, 4.359], [12.956, 0.492, 5.315], [7.883, 1.377, 14.169], [2.416, 2.87, 8.997]]}}, "run_times": ["melt and quench on a learned NEP in LAMMPS, and an anneal on PET-MAD-S 1.6, 6 runs (100 atoms): 977 to 1,193 s each on 4 vCPUs (AMD EPYC).", "r²SCAN+rVV10 relaxation in VASP, 6 runs (100 atoms): 953 to 2,899 s each on 16 vCPUs (AMD EPYC).", "r²SCAN response to a field in VASP, with no result: 137 s on 16 vCPUs (AMD EPYC).", "r²SCAN+rVV10 elastic constants in VASP, 5 runs (100 atoms): 1,039 to 1,974 s each on 16 vCPUs (AMD EPYC, Intel Xeon).", "HSE06 levels in VASP, 4 runs (100 atoms): 226 to 384 s each on 16 vCPUs (AMD EPYC).", "r²SCAN optical spectrum in VASP, 4 runs (100 atoms): 582 to 1,741 s each on 16 vCPUs (AMD EPYC).", "r²SCAN response to a field in VASP, 3 runs (100 atoms): 4,523 to 13,521 s each on 16 vCPUs (AMD EPYC).", "r²SCAN+rVV10 force constants in VASP, 2 runs (100 atoms): 859 to 887 s each on 16 vCPUs (AMD EPYC).", "r²SCAN+rVV10 force constants in VASP, with no result: 373 s on 16 vCPUs (AMD EPYC).", "r²SCAN+rVV10 elastic constants in VASP, with no result: 364 s on 16 vCPUs (AMD EPYC)."]}